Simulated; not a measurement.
{"formula": "PbGeF6", "space_group": "R-3", "property": "spin–orbit splittings at the band edges", "method": {"name": "r²SCAN with spin–orbit coupling", "program": "dft", "known_error": "In our tests on 11 semiconductors with no atom heavier than tellurium, r²SCAN's split-off energies were typically 5% under the measured ones (in Carrier and Wei, arXiv:cond-mat/0403409), while its gaps are usually too narrow, and its spin splittings have had only one test against measurement (Sakano et al., arXiv:1205.3005)."}, "notes": ["The bands, and so the gap, were made self-consistent with spin–orbit coupling, with no atom moved.", "The crystal has an inversion, which with time reversal keeps every level twofold, so no band's spins are split.", "Coordinates of k are in the reciprocal axes of the conventional cell.", "The remaining notes are on the crystal's structure and ground state.", "Without spin–orbit coupling, the gap in r²SCAN of a halide of Tl or Pb is typically about 10% too narrow.", "With spin–orbit coupling a gap in r²SCAN is usually too narrow, so it needn't be nearer the real one than the gap without."], "caution": "The crystal's structure or ground state is in some doubt; see the notes after the results.", "structure": {"cell": {"a": 5.273, "c": 14.742}, "sites": [["Pb", "3a", 0, 0, 0], ["Ge", "3b", 0, 0, 0.5], ["F", "18f", -0.0345, 0.2597, 0.571]], "relaxed_in": "r²SCAN", "starting_structure": "a calculated one, made by putting other elements into a structure from the Materials Project or the Crystallography Open Database and relaxing it with the learned potential PET-OMat"}, "values": {"r²SCAN_gap_without_the_coupling_eV": 5.85, "r²SCAN_gap_with_the_coupling_eV": 5.42, "valence_top_at": "near k = (0.36, −0.35, 1.35)", "conduction_bottom_at": "zone-boundary point k = (0, 0, 1.5)", "valence_spin_splitting_meV": 0, "valence_spin_splitting_coefficient_α_eV_Å": 0, "conduction_spin_splitting_meV": 0, "conduction_spin_splitting_coefficient_α_eV_Å": 0}, "ground_state": {"method": "r²SCAN", "program": "dft", "energy_above_hull_meV_per_atom": 20, "magnetic_order": "none"}, "notes_on_the_results": {"notes": ["Without the coupling, neither edge is a threefold level that lies clear of the other bands, so no split-off energy is given.", "The remaining notes are on the crystal's structure and ground state.", "The crystal lies 20 meV per atom above another structure of this formula, one built by analogy with a form of BaSnF₆, in space group R-3 too but with its atoms arranged differently."]}, "run_times": {"this_property": ["r²SCAN+SOC single point with band energies (8 atoms, 98 k-points, with a search for the band edges over many further k-points): 9 s on 16 vCPUs (Intel Xeon)."]}}